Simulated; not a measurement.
{"formula": "Ag2Au8Bi", "space_group": "C2/m", "property": "plasma frequency and Fermi velocity", "method": {"name": "r²SCAN", "program": "The DFT code and BoltzTraP2 26.3.1", "known_error": "In our tests on 28 metals, its plasma frequencies missed the measured ones by 13% in the median and were mostly too high, most of all in the magnets Fe and FeSn, at 1.7 and 2.6 times the measured."}, "notes": ["BoltzTraP2 interpolated the bands from 6000 irreducible k-points. The sums over the Fermi surface are at 300 K, without spin–orbit coupling. The plasma frequency is Drude's, unscreened. All electrons are taken to have one mean free path λ, which isn't calculated. Correlations that make electrons heavier are left out."], "structure": {"cell": {"a": 14.136, "b": 5.69, "c": 5.329, "beta": 95.71}, "sites": [["Ag", "4i", 0.3485, 0, 0.2094], ["Au", "4g", 0, 0.2575, 0], ["Au", "4i", 0.1742, 0, 0.8587], ["Au", "8j", 0.1705, 0.2546, 0.3213], ["Bi", "2c", 0, 0, 0.5]], "relaxed_in": "r²SCAN", "starting_structure": "a calculated one from the Alexandria database"}, "values": {"plasma_frequency_eV": 5.26, "rms_fermi_velocity_1e5_m_per_s": 8.92, "resistivity_times_mean_free_path_1e-16_ohm_m2": 16.7, "lowest_plasma_frequency_eV": 4.81, "highest_plasma_frequency_eV": 6.05, "resistivity_times_mean_free_path_along_best_axis_1e-16_ohm_m2": 13.1, "resistivity_times_mean_free_path_along_worst_axis_1e-16_ohm_m2": 19.7}, "ground_state": {"method": "r²SCAN", "program": "dft", "energy_above_hull_meV_per_atom": 73, "magnetic_order": "none"}, "notes_on_the_results": {"notes": ["The plasma frequency is 6.05 eV at 22° from c, 4.82 at 6° from [101] and 4.81 along b, with a root mean square of 5.26. On their own k-mesh, these sums have 0.26 states per eV and atom at the Fermi level.", "The resistivity times λ is 13.1 × 10⁻¹⁶ Ω m² at 20° from c, 19.0 at 20° from the normal to the bc plane and 19.7 along b, with a harmonic mean of 16.7."]}, "run_times": {"this_property": ["r²SCAN single point with band energies, 18 runs (11 atoms, 216 k-points): from 16 s (bands at 112 k-points) to 52 s (bands at 729 k-points) on 16 vCPUs, summing to 11 min.", "BoltzTraP2, band interpolation and Boltzmann transport, 4 runs (11 atoms, 5 bands): from 7 s (112 irreducible k-points) to 28 s (2,187 irreducible k-points) on 4 vCPUs (AMD EPYC), summing to 54 s.", "BoltzTraP2, band interpolation and Boltzmann transport (11 atoms, 5 bands, 6,000 irreducible k-points): 74 s on 32 vCPUs (Intel Xeon).", "Together these used 3.6 vCPU-hours."]}}